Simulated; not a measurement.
{"formula": "LiGdF4", "space_group": "I4_1/a", "property": "the elastic constants, and the bulk, shear and Young's moduli", "method": {"name": "small strains, starting from the crystal as relaxed in vdW-DF2", "program": "VASP 6.6.1", "run_in": "vdW-DF2", "as_run": ["VASP strained the relaxed crystal, in vdW-DF2."], "in_general": "The cell is strained slightly along each independent direction, its atoms are relaxed, and the elastic constants are read from the stresses, in the ground state's own method and magnetic order. The moduli are Hill's means for a dense polycrystal at 0 K. They say how a perfect crystal gives at first, and nothing of when it yields or breaks. Our DFT code, VASP or ABINIT gives the forces and stresses, and our own scripts fit the constants to them. Outside our DFT code they also relax the atoms, and they correct VASP's stress for its cutoff."}, "notes": ["VASP strained the relaxed crystal, in vdW-DF2."], "values": {"bulk_modulus_in_GPa": 76, "shear_modulus_in_GPa": 31, "Young's_modulus_in_GPa": 82}, "structure": {"origin_choice": 2, "cell": {"a": 5.302, "c": 11.212}, "sites": [["Li", "4a", 0, 0.25, 0.125], ["Gd", "4b", 0, 0.25, 0.625], ["F", "16f", 0.1587, 0.0272, 0.7953]], "relaxed_in": "vdW-DF2", "starting_structure": "a calculated one, made by putting other elements into a structure from the Materials Project or the Crystallography Open Database and relaxing it with the learned potential PET-OMat"}, "notes_on_the_results": {"notes": ["Elastic constants in GPa (atoms relaxed under strains of about 1%, x along a and y in the plane of a and b): C₁₁ = 107, C₁₂ = 51.6, C₁₃ = 58.1, C₃₃ = 142, C₄₄ = 35.9, C₆₆ = 27.2, C₁₆ = 10.6.", "A polycrystal, by Hill's mean: bulk modulus 76.1 GPa, shear modulus 30.9 GPa, Young's modulus 81.6 GPa, Poisson's ratio 0.32."]}, "run_times": {"this_calculation": ["The learned potential PET-OMat, finite-difference Hessian to precondition DFT's relaxation, 5 runs (12 atoms): 12 to 13 s each on 4 vCPUs (AMD EPYC), summing to 62 s.", "VASP, vdW-DF2 relaxation in a fixed cell for the elastic constants, 5 runs (12 atoms, 128 k-points, spin-polarised): from 6.0 min (3 steps) to 16 min (4 steps) on 16 vCPUs, summing to 58 min.", "Together these used 15 vCPU-hours."]}}